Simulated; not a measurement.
{"formula": "LiSrAlF6", "space_group": "P-31c", "property": "the elastic constants, and the bulk, shear and Young's moduli, in a hybrid", "method": {"name": "small strains in a hybrid, starting from the crystal as relaxed in r²SCANh", "program": "dft", "run_in": "r²SCANh", "as_run": ["The DFT code strained the relaxed crystal in r²SCANh. Its stresses are corrected for a coarse k-mesh by runs of r²SCAN."], "in_general": "The crystal is strained slightly along each independent direction, in the hybrid that relaxed it and its own magnetic order. Each cell's atoms are relaxed on a coarse k-mesh, and r²SCAN's change of stress on a fine one corrects for that, except in a magnetic or correlated insulator, or where a strain nearly closes r²SCAN's gap. The moduli are Hill's means at 0 K. The DFT code relaxes the crystal and each strained cell's atoms, and gives the stresses. Our own scripts combine them and fit the constants."}, "notes": ["The DFT code strained the relaxed crystal in r²SCANh. Its stresses are corrected for a coarse k-mesh by runs of r²SCAN."], "caution": "Some of these results are doubtful; see the notes after them.", "values": {"bulk_modulus_in_GPa": 67, "shear_modulus_in_GPa": 32, "Young's_modulus_in_GPa": 84}, "structure": {"cell": {"a": 5.05, "c": 10.278}, "sites": [["Li", "2c", "1/3", "2/3", 0.25], ["Sr", "2b", 0, 0, 0], ["Al", "2d", "2/3", "1/3", 0.25], ["F", "12i", 0.0294, 0.3862, 0.6493]], "relaxed_in": "r²SCANh", "starting_structure": "a calculated one from the Materials Project"}, "notes_on_the_results": {"notes": ["Elastic constants in GPa (atoms relaxed under strains of about 1%, x along a and y in the plane of a and b): C₁₁ = 107, C₁₂ = 40.7, C₁₃ = 49.3, C₃₃ = 107, C₄₄ = 46.5, C₁₅ = 21.1.", "A polycrystal, by Hill's mean: bulk modulus 66.6 GPa, shear modulus 32.5 GPa, Young's modulus 83.8 GPa, Poisson's ratio 0.29. The crystal is so anisotropic that the mean is only a rough guide, since Reuss's and Voigt's bounds put the shear modulus between 27.5 and 37.4 GPa.", "Held at r²SCANh's lattice and not its own, and with its atoms relaxed, r²SCAN gives a bulk modulus of 67.5 GPa and a shear modulus of 32.2 GPa."]}, "run_times": {"this_calculation": ["r²SCAN relaxation in a fixed cell for the elastic constants, 5 runs (18 atoms, 108 k-points, 4 steps): 7 to 15 s each on 16 vCPUs, summing to 64 s.", "r²SCANh relaxation in a fixed cell for the elastic constants, 4 runs (18 atoms, 18 k-points, 3 steps): 10 to 22 s each on 16 vCPUs, summing to 65 s.", "r²SCAN single point for the elastic constants, 8 runs (18 atoms): from 10 s (18 k-points) to 28 s (108 k-points) on 4 vCPUs (Intel Xeon), summing to 2.4 min.", "Together these used 44 vCPU-minutes."]}}